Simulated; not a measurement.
{"formula": "LiB3O5", "space_group": "Pna2_1", "property": "relaxed structure and ground state", "method": {"name": "PBE", "program": "dft", "in_general": "The crystal is relaxed with density functional theory in a plane-wave PAW code, using PBE, a GGA functional, with spin. DFT starts from a learned potential's guess (PET-MAD or PET-OMat) where that lies near the starting structure, and from the starting structure too where the guess goes far. A few collinear magnetic orders are tried wherever a moment survives, and the relaxation keeps the starting symmetry unless such an order lowers it. All this is at 0 K, for perfectly ordered crystals, without zero-point energy, spin–orbit coupling, a Hubbard U or long-range dispersion forces."}, "structure": {"cell": {"a": 8.511, "b": 7.406, "c": 5.256}, "sites": [["Li", "4a", 0.0818, 0.0688, 0], ["B", "4a", 0.0094, 0.6647, 0.1292], ["B", "4a", 0.1592, 0.747, 0.7551], ["B", "4a", 0.1921, 0.4407, 0.9361], ["O", "4a", 0.059, 0.798, 0.9551], ["O", "4a", 0.083, 0.5028, 0.1327], ["O", "4a", 0.1136, 0.293, 0.7882], ["O", "4a", 0.165, 0.8716, 0.5616], ["O", "4a", 0.2401, 0.5877, 0.7568]], "relaxed_in": "PBE", "starting_structure": "a measured one from the Crystallography Open Database", "before_relaxation": {"space_group": "Pna2_1", "cell": {"a": 8.444, "b": 7.378, "c": 5.142}, "sites": [["Li", "4a", 0.0872, 0.0667, 0], ["B", "4a", 0.0097, 0.6643, 0.1448], ["B", "4a", 0.1571, 0.7485, 0.7651], ["B", "4a", 0.1943, 0.4432, 0.9481], ["O", "4a", 0.0581, 0.7978, 0.9694], ["O", "4a", 0.0865, 0.5044, 0.152], ["O", "4a", 0.1161, 0.2954, 0.8008], ["O", "4a", 0.1613, 0.8748, 0.5707], ["O", "4a", 0.2388, 0.5903, 0.7646]]}}, "values": {"volume_Å3_per_atom": 9.2, "density_g_per_cm3": 2.39, "formation_energy_eV_per_atom": -2.414, "band_gap_eV": 6.38, "least_direct_gap_eV": 6.38, "magnetic_order": "none"}, "measured": ["Measured at 293 K: a = 8.444 Å, b = 7.378 Å and c = 5.142 Å (Acta Crystallographica B, 1997; COD 2101954). The relaxed volume is 3.4% larger. In the measured cell, the relaxed fractional coordinates put every atom within 0.08 Å of its measured place."], "notes_on_the_results": {"notes": ["Relaxed LiB₃O₅: space group Pna2_1, 36 atoms in the primitive cell, 9.20 Å³ per atom, 2.39 g/cm³", "Neighbours: Li has 4 O (1 at 2.02, 2 at 2.03 and 1 at 2.17 Å) [LiO₄, with angles of 93 to 140°; 2 more O at 2.82 to 2.85 Å]. B1 and B2 have 3 O at 1.35 to 1.41 Å. B3 has 4 O (1 at 1.46, 1 at 1.47 and 2 at 1.50 Å). O1, O3, O4 and O5 have 2 B at 1.37 to 1.50 Å (119 to 126° apart) and 1 Li at 2.02 to 2.17 Å. O2 has 2 B at 1.35 and 1.46 Å (124° apart). The shortest Li–Li distance is 3.14 Å.", "Formation energy: −2.414 eV per atom, from bcc Li (space group Im-3m), α-rhombohedral B (space group R-3m) and O₂ molecules.", "Magnetism: no moments survive from a start with parallel spins.", "Band gap (PBE): 6.38 eV, direct, at Γ."]}, "run_times": {"this_calculation": ["The learned potential PET-MAD, first guess at the structure, which DFT may not use (36 atoms): 16 s on 4 vCPUs (Intel Xeon).", "PBE single point, 2 runs (36 atoms): 19 s (120 k-points) and 57 s (45 k-points, spin-polarised) on 4 vCPUs.", "PBE relaxation (36 atoms, 45 k-points, 8 steps): 69 s on 16 vCPUs (Intel Xeon).", "PBE single point with band energies (36 atoms, 45 k-points, bands at 55 k-points): 14 s on 16 vCPUs (AMD EPYC).", "PBE single point with band energies (36 atoms, 45 k-points, bands at 4 k-points): 14 s on 4 vCPUs (AMD EPYC).", "Together these used 29 vCPU-minutes."]}}